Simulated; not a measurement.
{"formula": "CdS", "space_group": "P6_3mc", "property": "the elastic constants, and the bulk, shear and Young's moduli", "method": {"name": "small strains, starting from the crystal as relaxed in revPBE", "program": "our DFT code", "run_in": "revPBE", "as_run": ["Our DFT code strained the relaxed crystal, in revPBE."], "in_general": "The cell is strained slightly along each independent direction, its atoms are relaxed, and the elastic constants are read from the stresses, in the ground state's own method and magnetic order. The moduli are Hill's means for a dense polycrystal at 0 K. They say how a perfect crystal gives at first, and nothing of when it yields or breaks. Our DFT code, VASP or ABINIT gives the forces and stresses, and our own scripts fit the constants to them. Outside our DFT code they also relax the atoms, and they correct VASP's stress for its cutoff."}, "notes": ["Our DFT code strained the relaxed crystal, in revPBE."], "values": {"bulk_modulus_in_GPa": 48, "shear_modulus_in_GPa": 17, "Young's_modulus_in_GPa": 46}, "structure": {"cell": {"a": 4.239, "c": 6.893}, "sites": [["Cd", "2b", "1/3", "2/3", 0], ["S", "2b", "1/3", "2/3", 0.377]], "relaxed_in": "revPBE", "starting_structure": "a measured one from the Crystallography Open Database"}, "notes_on_the_results": {"notes": ["Elastic constants in GPa (atoms relaxed under strains of about 1%, x along a and y in the plane of a and b): C₁₁ = 73.1, C₁₂ = 39.7, C₁₃ = 32.6, C₃₃ = 80.2, C₄₄ = 15.1.", "A polycrystal, by Hill's mean: bulk modulus 48.5 GPa, shear modulus 17.3 GPa, Young's modulus 46.3 GPa, Poisson's ratio 0.34."]}, "run_times": {"this_calculation": ["Our DFT code, revPBE relaxation in a fixed cell for the elastic constants, 5 runs (4 atoms, 245 k-points, 3 steps): 5 to 14 s each on 4 vCPUs (Intel Xeon), summing to 47 s."]}}